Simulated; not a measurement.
{"film": "amorphous As₂Se₃", "guest": "Sc", "method": "Plane-wave PAW DFT in our DFT code, at Γ, in fixed periodic cells with one added atom of the guest. Many starts were proposed by a learned potential, and r²SCAN found every structure here, with a cutoff of 330 eV, coarse grids and a held total spin. Energies are single points at those structures, with a free spin and the program's search for lower electronic states, in r²SCAN, r²SCAN+rVV10 and PBEsol at 570 eV, and in HSE06 and DD-PBE0 at 510 eV. (The cutoffs are smooth, and the program's warnings quote their upper ends, 10% higher.) Another method may prefer another site, spin or path than r²SCAN's. DD-PBE0 is PBE0 with 1/ε∞ of exact exchange, here 0.13. A full shell with a wide gap was tested for a magnetic state only in r²SCAN. There is no spin–orbit coupling, and no thermal or zero-point term. A cell's highest filled and lowest empty Kohn–Sham levels are given where they lie at the guest, shifted for its images, which can put them outside the gap.", "cells": "The film is modelled by 6 periodic cells, with no surface, which were chosen from 10 for a low energy and a wide gap. First a learned NEP potential quenched them from the melt at a median rate of about 0.5 K/ps under 0.3 GPa, and the learned PET-MAD-S 1.6 annealed those. r²SCAN, in an earlier build of our DFT code, then aged each by keeping whichever of over 100 local disturbances lowered it, and r²SCAN+rVV10 relaxed it to zero stress. This record uses 2 of them.", "check_against_measurements": "We found no measured energy of solution or charge level to check these against. The charges missed their comparison: cells with Cu, Ag or Au are stablest at −1 at mid-gap, while tracers of all three drift as about +1 in the real glass. In HSE06, +1 lies under 0.1 eV higher (4% of the gap or less). The guest's Bader charge is nearly the same at both, so the glass holds the two further electrons. Ten ions' bonds in silica, two silicate glasses and As₂Se₃ were a mean of 3.7% from those in X-ray absorption, and mostly too long, which missed our mark of 3%. The measured ions have compensating charges nearby, which these lack, and six are in a glass of another composition.", "known_errors": "Cells scatter by a median 0.14 eV, and in 10 trials another seed's first search moved the stablest energy by a mean of 0.15 eV (each about 6% of a typical one), and at worst by 0.65 eV. In cells four times as large, 9 energies at charge +1 moved by a mean of 0.02 eV (about 1%), 16 at +2 by 0.10 eV (2%), and 10 at higher charges by 0.25 eV (5%), and at worst by 0.53 eV. About a tenth of charged sites have a potential that is centred away from the guest, and can be further off. VASP's r²SCAN, at the same structures, differed from 21 energies of solution by a mean of 0.04 eV (1.5%). A search twice as hard found a site over 0.1 eV lower for 16 of 81 charges, and ended that much higher for 3. Real films have rarer and deeper sites, and other defects, than a few small cells do, and their density may differ.", "film_alone": {"atoms_in_a_cell": {"As": 42, "Se": 63}, "density_g_per_cm3": 4.47, "r²SCAN_permittivity_at_Γ_as_a_median_of_three_cells": {"static": 10.57, "optical": 7.47}, "gap_at_Γ_eV": {"r²SCAN": 1.52, "r²SCAN+rVV10": 1.5, "PBEsol": 1.23, "HSE06": 2.0, "DD-PBE0": 2.0}, "flaws_summed_over_these_cells": {"As with 4 bonds": 1, "Se with 3 bonds": 2, "Se with 1 bonds": 1}}, "definitions": "An energy of solution is that of moving one atom from its own crystal (hcp Sc, relaxed in each semilocal method on a dense mesh), or from the vacuum, to the lowest site found in a cell. Any electrons go to or from the middle of that method's gap. A real contact sets another Fermi level, and each eV higher adds the charge × 1 eV, so a negative energy needn't mean that the metal dissolves. A charge is the whole cell's, and needn't be the guest's oxidation state. Its images are corrected by Kumagai and Oba's scheme. Charges from 0 to +3 were tried. A learned potential relaxed over 100 starts in a cell, in its voids and its bonds, and at each charge r²SCAN relaxed the lowest few and some others. The guest replaces no atom, so a slow reaction with the film could end lower. A charge has values only if r²SCAN leaves no loose electron, hole or spin in the film in at least half of the cells, though the film's own bonds may take up or give a pair of electrons. A level under 0 or over the gap lies in a band. Two of the film's atoms count as bonded up to 0.33 Å over their covalent radii's sum, unless both are Si, Ge, B or P and they share two or more N, O or C neighbours. A bond is listed as broken or made only if their distance also changes by over 0.5 Å, and a metal's contacts with metals, Si or Ge aren't listed.", "stablest_charge_at_mid-gap": {"r²SCAN": "+1", "r²SCAN+rVV10": "+1", "PBEsol": "+1", "HSE06": "+1", "DD-PBE0": "+1"}, "its_mean_energy_of_solution_eV": {"from_its_crystal": {"r²SCAN": -4.1, "r²SCAN+rVV10": -4.22, "PBEsol": -3.85}, "from_the_free_atom": {"r²SCAN": -8.11, "r²SCAN+rVV10": -8.42, "PBEsol": -8.39, "HSE06": -7.65, "DD-PBE0": -7.66}}, "references'_moments_μB": {"the_free_atom": 1.0, "an_atom_of_its_crystal": {"r²SCAN": 0.7, "r²SCAN+rVV10": 0.7, "PBEsol": 0.0}}, "mean_charge_levels_over_the_valence_edge_eV": {"r²SCAN": {"+3/+1": 0.0}, "r²SCAN+rVV10": {"+3/+1": 0.0}, "PBEsol": {"+3/+1": 0.02}, "HSE06": {"+3/+1": 0.28}, "DD-PBE0": {"+3/+1": 0.31}}, "methods_agree_on": {"the_stablest_charge": true, "the_sign_from_its_crystal": true, "the_sign_from_the_free_atom": true}, "by_charge": {"+1": {"mean_from_its_crystal_eV": {"r²SCAN": -4.1, "r²SCAN+rVV10": -4.22, "PBEsol": -3.85}, "mean_from_the_free_atom_eV": {"r²SCAN": -8.11, "r²SCAN+rVV10": -8.42, "PBEsol": -8.39, "HSE06": -7.65, "DD-PBE0": -7.66}, "r²SCAN_lowest_sites": {"cell 1": {"from_its_crystal_eV": -3.51, "charge_correction_in_that_eV": 0.15, "film's_bonds_changed": {"broken": {"As–Se": 2, "Se–Se": 1}, "made": {"As–Se": 2}}, "neighbours_Å": "Se 2.60, Se 2.60, Se 2.63, Se 2.91, Se 2.91, Se 2.93", "guest's_Bader_charge_e": 1.76, "cell's_moment_μB": 0, "atoms_within_3.6_Å_of_the_guest_xyz": "Se -0.16 2.38 1.03; Se 2.57 0.33 -0.32; Se -0.86 1.14 -2.21; Se -2.50 -0.03 1.49; Se 0.39 -2.03 -2.05; Se 0.18 -2.54 1.44"}, "cell 2": {"from_its_crystal_eV": -4.7, "charge_correction_in_that_eV": 0.12, "film's_bonds_changed": {"broken": {"As–Se": 19, "Se–Se": 1}, "made": {"As–Se": 18}}, "neighbours_Å": "Se 2.61, Se 2.63, Se 2.69, Se 2.85, Se 2.86, Se 3.03", "guest's_Bader_charge_e": 1.77, "cell's_moment_μB": 0, "atoms_within_3.6_Å_of_the_guest_xyz": "Se 2.10 1.44 -0.58; Se -1.88 1.83 0.29; Se 0.57 -2.38 1.11; Se 0.32 0.60 2.77; Se -0.69 -0.14 -2.77; Se -2.55 -1.52 -0.60; As -0.95 -1.56 2.72"}}}, "+3": {"mean_from_its_crystal_eV": {"r²SCAN": -2.58, "r²SCAN+rVV10": -2.71, "PBEsol": -2.66}, "mean_from_the_free_atom_eV": {"r²SCAN": -6.59, "r²SCAN+rVV10": -6.91, "PBEsol": -7.19, "HSE06": -6.2, "DD-PBE0": -6.28}, "r²SCAN_lowest_sites": {"cell 1": {"from_its_crystal_eV": -1.74, "charge_correction_in_that_eV": 1.08, "film's_bonds_changed": "none", "neighbours_Å": "Se 2.64, Se 2.68, Se 2.74, Se 2.82, Se 2.83, Se 2.88, As 3.26", "guest's_Bader_charge_e": 1.77, "cell's_moment_μB": 0, "atoms_within_3.6_Å_of_the_guest_xyz": "Se -1.71 1.08 -1.71; Se -1.98 -1.81 0.04; Se 2.62 0.78 -0.16; Se 0.98 -1.81 -1.94; Se 0.51 -1.06 2.57; Se 0.17 2.79 0.68; As 1.50 2.55 -1.38"}, "cell 2": {"from_its_crystal_eV": -3.43, "charge_correction_in_that_eV": 0.79, "film's_bonds_changed": {"broken": {"As–Se": 19, "Se–Se": 1}, "made": {"As–Se": 20, "Se–Se": 1}}, "neighbours_Å": "Se 2.61, Se 2.66, Se 2.68, Se 2.85, Se 2.85, Se 3.13, As 3.20", "guest's_Bader_charge_e": 1.78, "cell's_moment_μB": 0, "atoms_within_3.6_Å_of_the_guest_xyz": "Se 2.08 1.45 -0.62; Se 0.61 -2.40 0.95; Se -1.97 1.75 0.51; Se -0.71 -0.37 -2.74; Se 0.52 0.51 2.76; Se -2.69 -1.52 -0.48; As -0.81 -1.60 2.65"}}}}, "charges_with_no_value": {"0": "In r²SCAN much of the spin lies in the film, away from the guest, in most or all of the cells.", "+2": "In r²SCAN a hole lies in the film, or in a new bond between its anions, in most or all of the cells."}, "doubts": ["Some of these results are doubtful; see the notes after them."], "notes_on_the_results": {"doubts": ["At charge +1 in cell 1, the guest binds to or undoes a flaw of the cell's own (As with 4 bonds), which may hold some of the charge, and may be rarer in a real film.", "At charge +1 in cell 2, the guest binds to or undoes a flaw of the cell's own (Se with 1 bonds, Se with 3 bonds), which may hold some of the charge, and may be rarer in a real film.", "At charge +1 in cell 2, the film ends 0.22 eV lower in r²SCAN once the guest is taken out again, and that gain isn't counted.", "At charge +3 in cell 1, the guest binds to or undoes a flaw of the cell's own (As with 4 bonds), which may hold some of the charge, and may be rarer in a real film.", "At charge +3 in cell 2, the guest binds to or undoes a flaw of the cell's own (Se with 1 bonds, Se with 3 bonds), which may hold some of the charge, and may be rarer in a real film.", "At charge +3 in cell 2, the film ends 0.26 eV lower in r²SCAN once the guest is taken out again, and that gain isn't counted."]}, "run_times": ["the guest's starting places, by geometry alone, 2 runs: 8 to 12 s each on 4 vCPUs (AMD EPYC 9755).", "relaxations with a learned potential, and not DFT, 16 runs (106 atoms): 5 to 19 s each on one shared H100.", "relaxations at each charge, in r²SCAN at the searches' cutoff, in our DFT code, 2 runs (106 atoms): 108 to 129 s each on one H100.", "single points in r²SCAN, then r²SCAN+rVV10, then PBEsol, with the search for lower states, in our DFT code, 6 runs (105 to 106 atoms): 141 to 869 s each on 8 vCPUs (AMD EPYC, AMD EPYC 9755).", "single points in HSE06, then DD-PBE0, with the search for lower states, in our DFT code, 2 runs (105 atoms): 23 to 62 s each on one H200.", "relaxations at each charge, in r²SCAN at the searches' cutoff, in our DFT code, 2 runs (106 atoms): 775 to 1,530 s each on 4 vCPUs (AMD EPYC 9755).", "single points in HSE06, then DD-PBE0, with the search for lower states, in our DFT code, 4 runs (106 atoms): 48 to 62 s each on one H100.", "relaxations of the film with the guest taken out, in r²SCAN at the searches' cutoff, in our DFT code, 2 runs (105 atoms): 509 to 542 s each on 4 vCPUs (AMD EPYC 9755).", "single points in r²SCAN, with the search for lower states, in our DFT code, 2 runs (105 atoms): 249 to 434 s each on 8 vCPUs (AMD EPYC 9755).", "the free atom in r²SCAN, in our DFT code (1 atoms): 70 s on 8 vCPUs (AMD EPYC).", "the free atom in r²SCAN+rVV10, in our DFT code (1 atoms): 98 s on 8 vCPUs (AMD EPYC).", "the free atom in PBEsol, in our DFT code (1 atoms): 54 s on 8 vCPUs (AMD EPYC).", "the free atom in HSE06, in our DFT code (1 atoms): 101 s on 8 vCPUs (AMD EPYC).", "the free atom in DD-PBE0, in our DFT code (1 atoms): 191 s on 8 vCPUs (AMD EPYC 9755).", "the guest's own crystal, relaxed in r²SCAN, in our DFT code (2 atoms): 36 s on 8 vCPUs (AMD EPYC).", "the guest's own crystal, relaxed in r²SCAN+rVV10, in our DFT code (2 atoms): 35 s on 8 vCPUs (AMD EPYC).", "the guest's own crystal, relaxed in PBEsol, in our DFT code (2 atoms): 18 s on 8 vCPUs (AMD EPYC)."]}